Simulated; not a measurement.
{"formula": "LaCr2C2", "space_group": "Fddd", "property": "Bader charges", "method": {"name": "r²SCAN, with Bader's analysis of the density", "program": "our DFT code", "known_error": "In our tests on over 100 crystals, our DFT code's and VASP's mean charges of an element differed by 0.01 e in the median, and by about 0.3 e at most, in perchlorates, where our DFT code's match a calculation with all the electrons."}, "notes": ["A Bader charge is not an oxidation state: in a salt it's usually smaller, and in an alloy it also counts how the atoms share the space.", "Our own script averages the atoms' charges, and gives any maximum of the density on a bond between two like atoms of a non-metal or metalloid to those atoms.", "Electrons between the atoms, as in an electride, count as an atom's unless the density has a maximum there.", "The remaining notes are on the crystal's structure and ground state.", "r²SCAN puts the magnetic metals Cr, Fe and Co too low in energy beside many of their compounds, so one that has been made can seem unstable, most of all where that element is among its competing phases.", "r²SCAN can give a metal moments that are too large, or that the real one lacks, and can choose the wrong order."], "structure": {"origin_choice": 2, "cell": {"a": 6.459, "b": 8.906, "c": 9.234}, "sites": [["La", "8a", 0.125, 0.125, 0.125], ["Cr", "16g", 0.125, 0.125, 0.4913], ["C", "16f", 0.125, 0.4335, 0.125]], "relaxed_in": "r²SCAN", "starting_structure": "a calculated one from the Alexandria database"}, "values": {"mean_charges_e": {"La": 1.43, "Cr": 0.99, "C": -1.7}, "mean_basin_volumes_Å3": {"La": 19.7, "Cr": 10.1, "C": 13.3}}, "ground_state": {"method": "r²SCAN", "program": "our DFT code", "energy_above_hull_meV_per_atom": 94, "magnetic_order": "antiferromagnetic"}, "run_times": {"this_property": ["Our DFT code, r²SCAN single point with Bader charges (10 atoms, 9×9×9 k-mesh, spin-polarised): 62 s on 16 vCPUs (Intel Xeon)."]}}